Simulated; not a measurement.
{"formula": "W3NiIr4", "space_group": "I4/mmm", "property": "orbital make-up of the electronic states", "method": {"name": "r²SCAN, with Löwdin's projections of the states", "program": "our DFT code", "known_error": "In our tests on 61 crystals, our DFT code and VASP agreed within 0.05 eV on a centre and 1 point on a share nine times in ten, but another choice of orbitals often changes a share by 10 to 60% of itself, and typically moves a centre by 0.1 eV, or by 0.3 for an early metal's d and 0.7 for a metal's p."}, "notes": ["Our DFT code projects the states on free atoms' orbitals, made orthogonal by Löwdin's method, and our own script averages over energy, so counts and shares are approximate.", "A shell's centre is the mean energy of the middle 80% of its filled states, over all its element's atoms, and its marks are the means around their 10% and 90% points. Its count includes its share of the bonds, so a formally empty shell has one too.", "Energies are from the Fermi level, and states are counted down to −12 eV, or −17 for W 5d. A shell may have gaps between its marks, so its centre is a mean and needn't be a level. Weight in a distant band can pull a mark far out, and the centre too.", "Densities of states are of both spins, and are converged to about 5%, except beside narrow peaks and in dips. Those at the Fermi level are averaged over about 0.1 eV, so beside a steep edge they take in its tail.", "The rest of the states lies in shells that aren't named, such as most elements' outer s, or in no orbital, as between the atoms. Most metals' empty p shells aren't projected on, so their neighbours' counts and shares take in part of that weight.", "These states are calculated without spin–orbit coupling, which would split Ir 5d and W 5d."], "structure": {"cell": {"a": 3.891, "c": 15.113}, "sites": [["W", "2a", 0, 0, 0], ["W", "4e", 0, 0, 0.2544], ["Ni", "2b", 0, 0, 0.5], ["Ir", "8g", 0, 0.5, 0.1215]], "relaxed_in": "r²SCAN", "starting_structure": "a calculated one from the Alexandria database"}, "values": {"filled_shells": {"W 5d": {"electrons_per_atom": 4.9, "centre_eV": -3.57, "lower_mark_eV": -6.5, "upper_mark_eV": -0.9}, "Ni 3d": {"electrons_per_atom": 8.8, "centre_eV": -2.0, "lower_mark_eV": -4.2, "upper_mark_eV": -0.6}, "Ir 5d": {"electrons_per_atom": 7.9, "centre_eV": -3.84, "lower_mark_eV": -6.3, "upper_mark_eV": -1.2}}, "states_at_the_fermi_level_per_eV_per_atom": 0.52, "mean_states_per_eV_per_atom_in_ranges_from_the_fermi_level": {"−1.5 to 0 eV": 0.9, "−0.3 to 0 eV": 0.62, "0 to 0.3 eV": 0.57, "0 to 1.5 eV": 0.68}, "shares_at_the_fermi_level_percent": {"W 5d": 39, "Ir 5d": 36, "Ni 3d": 18, "the rest": 7}, "states_at_the_fermi_level_per_eV_per_atom_of_its_element": {"W 5d": 0.55, "Ni 3d": 0.75, "Ir 5d": 0.37}}, "ground_state": {"method": "r²SCAN", "program": "our DFT code", "energy_above_hull_meV_per_atom": 54, "magnetic_order": "none"}, "notes_on_the_results": {"notes": ["Within 1.5 eV of the Fermi level the density of states, per eV and atom and averaged over about 0.1 eV, is highest (1.40) at −1.35 eV. Within 1.5 eV of the Fermi level it is lowest (0.45) at +0.70 eV."]}, "run_times": {"this_property": ["Our DFT code, r²SCAN single point with density of states (8 atoms, 10×10×10 k-mesh, 17×17×17 k-mesh for the density of states): 21 s on 16 vCPUs (AMD EPYC)."]}}